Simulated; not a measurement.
{"material": "amorphous Ge₃₅Te₆₅", "family": "selector and phase-change alloys", "design": {"base": "Te", "second": "Ge", "second_percent": 35, "third": null, "third_percent": 0, "fourth": null, "fourth_percent": 0}, "nominal_atomic_percent": {"Ge": 35.0, "Te": 65.0}, "method": "One cell of this glass, which learned potentials quenched from the melt and DFT then relaxed. One cell's values scatter about the glass's. The melts were cooled under a load, which was chosen to bring six trial glasses near their measured densities. So fast a quench leaves more disorder than a real glass has, and the composition may really crystallise or unmix. VASP then calculated the cells in r²SCAN+rVV10 at one k-point, without spin. A learned potential proposes how the ions follow a strain or a field, and directions in which it slides are pinned. That can leave one cell's modulus a fifth too high. The moduli are Voigt's averages, an upper bound. Neighbours are counted within 0.4 Å of the sum of their covalent radii but not across four-membered rings, and their means are over the atoms. The mean bond length averages each kind of bond's median. The formation energy is from the elements' crystals and molecules, with no correction. The electrons' responses are plain r²SCAN's. The spectrum is of independent electrons on a finer mesh, with the empty bands raised by HSE06's shift. Tauc's line is fitted where α is 100,000 to 400,000 per cm. The index is at 1550 nm, from that spectrum alone. The index leaves out the defects' absorption, below the Tauc gap or under 0.25 eV in r²SCAN. A nearly gapless cell's index can be a fifth from the others'.", "check_against_measurements": {"summary": "Against measurements on chalcogenide films and glasses, this method's mean error, and its root-mean-square error in a change, were: density 3% low and 4% (32 cases, and 1 with no value); Young's modulus 14% low and 20% (32 cases); index 7% high and 11% (18 cases); dielectric constant κ 4% high and 24% (8 cases, and 2 with no value); Tauc gap 22% low and 29% (27 cases). Over amorphous materials of all sorts, they were 1% high and 2% for 50 bond lengths, and 1% high and 13% for 53 coordination numbers. Between like materials the Tauc gap did no better than predicting no change. There were too few cases to judge dielectric constant κ. No formation energy or thermal conductivity was compared.", "properties": {"density": {"bar": "met", "least_change_taken_as_resolved": "10%"}, "Young's modulus": {"bar": "missed, with an error in a change of 20%, against a bar of 13% and 44% for predicting no change", "least_change_taken_as_resolved": "22%"}, "refractive index": {"bar": "missed, with an error in a change of 11%, against a bar of 3.5% and 22% for predicting no change", "least_change_taken_as_resolved": "13%"}, "mean bond length": {"bar": "missed, with an error in a change of 2.7% among films, against a bar of 2% and 22% for predicting no change", "least_change_taken_as_resolved": "4%"}, "mean coordination number": {"bar": "missed, with an error in a change of 13% (15% among films), against a bar of 10% and 69% for predicting no change", "least_change_taken_as_resolved": "17%"}}, "failed": {"Tauc gap, between like materials": "an error in a change of 29%, against a bar of 9% and 24% for predicting no change"}}, "atoms_in_the_cell": {"Ge": 35, "Te": 65}, "density_g_per_cm3": 5.392, "youngs_modulus_gpa": 24.764, "mean_coordination": 2.7, "mean_bond_length_angstrom": 2.662, "formation_energy_ev_per_atom": 0.05, "bulk_modulus_gpa": 19.152, "shear_modulus_gpa": 9.64, "failures": [], "structure_from_the_learned_potential": {"cubic_cell_side_angstrom": 14.866, "positions_angstrom": {"Ge": [[7.195, 3.787, 3.716], [4.972, 10.108, 0.099], [9.998, 8.722, 0.305], [0.754, 3.562, 2.706], [6.245, 12.176, 11.757], [4.108, 8.78, 8.556], [4.472, 5.612, 10.262], [10.042, 4.522, 5.819], [9.057, 13.053, 9.394], [14.6, 7.954, 9.745], [12.434, 8.493, 3.048], [13.798, 2.817, 5.653], [3.144, 8.338, 12.559], [0.691, 7.614, 6.287], [6.127, 8.033, 2.561], [8.945, 6.668, 5.068], [5.466, 0.517, 2.328], [5.697, 14.082, 5.938], [12.309, 13.782, 11.577], [6.65, 11.702, 1.107], [2.707, 9.889, 1.219], [11.003, 7.201, 11.733], [14.622, 5.345, 12.091], [1.969, 2.998, 14.463], [5.092, 6.251, 5.89], [5.657, 0.724, 13.444], [2.357, 8.504, 3.374], [0.523, 14.557, 7.368], [7.019, 12.737, 4.442], [8.023, 5.791, 9.183], [13.428, 0.785, 1.84], [12.621, 13.847, 4.995], [9.257, 13.843, 7.082], [11.861, 5.088, 8.902], [9.556, 10.426, 12.006]], "Te": [[11.478, 10.486, 13.982], [1.864, 12.13, 2.264], [4.203, 2.91, 13.031], [4.475, 14.011, 0.307], [9.558, 2.684, 4.02], [7.379, 0.803, 7.068], [5.482, 14.56, 11.033], [5.878, 3.458, 10.036], [14.771, 7.269, 3.616], [11.981, 1.602, 14.564], [1.072, 8.95, 14.34], [11.243, 11.827, 10.164], [3.298, 6.217, 7.89], [14.581, 1.844, 8.677], [9.138, 11.757, 5.539], [1.408, 5.259, 0.799], [1.959, 9.349, 10.221], [5.548, 7.574, 14.734], [7.258, 11.119, 9.567], [11.421, 1.127, 10.552], [11.629, 6.898, 1.178], [0.06, 2.636, 12.538], [8.056, 6.046, 2.647], [8.193, 12.294, 13.439], [14.784, 13.025, 11.247], [13.575, 8.951, 7.615], [10.325, 7.462, 9.207], [13.223, 8.666, 11.885], [12.482, 5.354, 6.148], [9.483, 3.54, 8.168], [8.714, 4.111, 11.359], [4.023, 11.236, 12.753], [8.745, 0.334, 10.847], [8.16, 1.339, 14.156], [2.566, 5.67, 12.16], [0.964, 14.121, 13.534], [7.875, 14.492, 2.691], [2.325, 9.715, 5.664], [5.833, 7.8, 10.589], [8.432, 9.764, 2.112], [6.062, 3.863, 6.067], [5.594, 3.1, 1.774], [4.226, 12.859, 7.705], [11.581, 4.693, 12.056], [14.741, 12.112, 7.902], [0.112, 0.123, 4.786], [11.287, 14.293, 2.863], [14.515, 12.592, 0.642], [2.992, 0.438, 7.767], [7.816, 4.055, 14.067], [12.306, 11.032, 2.559], [10.754, 8.516, 5.138], [1.389, 3.886, 5.192], [8.724, 7.594, 13.189], [5.283, 11.123, 3.5], [11.573, 13.763, 14.106], [3.977, 0.469, 4.448], [7.012, 8.004, 6.285], [13.418, 11.387, 5.258], [1.752, 1.355, 1.617], [14.798, 5.374, 9.386], [11.571, 0.177, 7.048], [1.953, 1.932, 10.524], [13.018, 3.313, 2.951], [3.842, 6.267, 3.548]]}}, "structure_relaxed_by_dft": {"cubic_cell_side_angstrom": 14.943, "positions_angstrom": {"Ge": [[7.168, 3.82, 3.744], [4.99, 10.115, 0.115], [9.965, 8.719, 0.286], [0.617, 3.57, 2.699], [6.361, 12.308, 11.844], [4.072, 8.837, 8.536], [4.515, 5.691, 10.162], [9.903, 4.498, 6.03], [9.251, 13.227, 9.454], [14.611, 8.132, 9.841], [12.413, 8.559, 3.084], [13.84, 2.644, 5.634], [3.141, 8.451, 12.555], [0.664, 7.639, 6.263], [6.318, 8.131, 2.655], [8.931, 6.692, 5.174], [5.451, 0.519, 2.336], [5.67, 14.136, 5.979], [12.668, 13.905, 11.362], [6.619, 11.756, 1.146], [2.643, 9.863, 1.088], [10.991, 7.473, 11.872], [14.887, 5.48, 12.168], [1.928, 3.11, 14.483], [5.009, 6.34, 5.855], [5.618, 0.682, 13.546], [2.313, 8.517, 3.297], [0.475, 14.587, 7.407], [7.003, 12.824, 4.462], [8.189, 5.395, 9.899], [13.517, 0.716, 1.814], [12.689, 13.904, 4.907], [9.313, 13.953, 7.11], [11.949, 4.799, 9.078], [9.655, 10.531, 12.072]], "Te": [[11.491, 10.569, 14.176], [1.828, 12.117, 2.163], [4.21, 2.904, 13.079], [4.385, 14.075, 0.332], [9.444, 2.6, 4.252], [7.319, 0.719, 7.237], [5.548, 14.674, 11.123], [5.888, 3.541, 9.98], [14.794, 7.275, 3.585], [12.156, 1.641, 14.623], [0.993, 9.004, 14.24], [11.384, 11.891, 10.196], [3.175, 6.279, 7.857], [14.67, 1.884, 8.717], [9.111, 11.838, 5.6], [1.202, 5.332, 0.814], [1.958, 9.47, 10.235], [5.757, 7.591, 14.848], [7.411, 11.32, 9.639], [11.711, 1.182, 10.354], [11.667, 6.933, 1.189], [0.043, 2.741, 12.522], [8.202, 6.029, 2.705], [8.295, 12.34, 13.557], [0.178, 13.04, 11.083], [13.652, 9.025, 7.609], [10.565, 7.167, 9.297], [13.209, 8.968, 11.945], [12.435, 5.141, 6.386], [9.364, 3.428, 8.348], [9.533, 3.888, 11.989], [4.163, 11.249, 12.782], [9.083, 0.392, 10.976], [8.128, 1.162, 14.372], [2.718, 5.728, 12.187], [1.069, 14.249, 13.44], [7.864, 14.563, 2.688], [2.288, 9.739, 5.62], [5.883, 7.858, 10.491], [8.483, 9.846, 2.139], [6.102, 3.993, 6.122], [5.589, 3.122, 1.761], [4.139, 12.847, 7.662], [11.936, 5.139, 12.72], [14.681, 12.138, 7.924], [0.147, 0.027, 4.778], [11.362, 14.199, 2.719], [14.638, 12.799, 0.457], [2.957, 0.38, 7.83], [7.926, 3.892, 14.343], [12.242, 11.121, 2.51], [10.817, 8.491, 5.249], [1.307, 3.863, 5.177], [8.513, 7.715, 13.276], [5.292, 11.147, 3.54], [11.845, 13.923, 13.88], [4.042, 0.633, 4.525], [6.916, 8.143, 6.125], [13.214, 11.401, 5.276], [1.684, 1.446, 1.526], [14.871, 5.558, 9.455], [11.556, 0.346, 6.788], [1.954, 1.99, 10.544], [12.974, 3.247, 3.01], [3.767, 6.262, 3.514]]}}, "run_times": ["melt and quench on a learned NEP in LAMMPS, and an anneal on PET-MAD-S 1.6, 6 runs (100 atoms): 810 to 1,390 s each on 4 vCPUs (AMD EPYC, Intel Xeon).", "r²SCAN+rVV10 relaxation in VASP, 6 runs (100 atoms): 586 to 3,121 s each on 16 vCPUs (AMD EPYC, Intel Xeon).", "r²SCAN response to a field in VASP, 3 runs (100 atoms): 1,587 to 6,678 s each on 16 vCPUs (AMD EPYC, Intel Xeon).", "r²SCAN+rVV10 force constants in VASP, 3 runs (100 atoms): 569 to 1,177 s each on 16 vCPUs (AMD EPYC, Intel Xeon).", "r²SCAN+rVV10 elastic constants in VASP, 6 runs (100 atoms): 760 to 1,649 s each on 16 vCPUs (AMD EPYC, Intel Xeon).", "HSE06 levels in VASP, 4 runs (100 atoms): 173 to 236 s each on 16 vCPUs (AMD EPYC, Intel Xeon).", "r²SCAN optical spectrum in VASP, 4 runs (100 atoms): 423 to 481 s each on 16 vCPUs (AMD EPYC, Intel Xeon).", "r²SCAN response to a field in VASP, with no result: 64 s on 16 vCPUs (Intel Xeon)."]}